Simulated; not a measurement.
{"formula": "BaSc(AsO4)2", "space_group": "C2/m", "property": "Bader charges", "method": {"name": "r²SCAN, with Bader's analysis of the density", "program": "our DFT code", "known_error": "In our tests on over 100 crystals, our DFT code's and VASP's mean charges of an element differed by 0.01 e in the median, and by about 0.3 e at most, in perchlorates, where our DFT code's match a calculation with all the electrons."}, "notes": ["Sites are numbered by element in the order of the structure's list, and are given only where an element's atoms differ by 0.05 e or more.", "A Bader charge is not an oxidation state: in a salt it's usually smaller, and in an alloy it also counts how the atoms share the space.", "Our own script averages the atoms' charges, and gives any maximum of the density on a bond between two like atoms of a non-metal or metalloid to those atoms.", "The remaining notes are on the crystal's structure and ground state.", "Where the moments lie on non-metals, the gap in r²SCAN can be far narrower than a hybrid functional's.", "r²SCAN can choose the wrong magnetic order, or give one to a crystal that really has none."], "caution": "The crystal's structure or ground state is in some doubt; see the notes after the results.", "values": {"mean_charges_e": {"Ba": 1.69, "Sc": 2.21, "As": 2.86, "O": -1.2}, "charges_of_unlike_sites_e": {"O1": -1.27, "O2": -0.98, "O3": -1.28}, "mean_basin_volumes_Å3": {"Ba": 24.7, "Sc": 8.4, "As": 8.0, "O": 17.1}}, "structure": {"cell": {"a": 9.549, "b": 5.579, "c": 7.271, "beta": 96.62}, "sites": [["Ba", "2a", 0, 0, 0], ["Sc", "2c", 0, 0, 0.5], ["As", "4i", 0.3454, 0, 0.7426], ["O", "4i", 0.169, 0, 0.7116], ["O", "4i", 0.3813, 0, 0.9819], ["O", "8j", 0.0875, 0.2477, 0.3335]], "relaxed_in": "r²SCAN", "starting_structure": "a calculated one from the Alexandria database"}, "ground_state": {"method": "r²SCAN", "program": "our DFT code", "energy_above_hull_meV_per_atom": 98, "magnetic_order": "ferromagnetic", "kind_of_order_is_decided_in_this_method": false}, "notes_on_the_results": {"notes": ["The basins leave out 3% of the cell, where the density is under 0.001 electrons per bohr³.", "The remaining notes are on the crystal's structure and ground state.", "The crystal's relaxation began in space group P-3m1 with 12 atoms in the primitive cell, and didn't keep that symmetry.", "The magnetic order is undecided, since the lowest states are too close to rank with confidence.", "The gap depends on the order: in r²SCAN and on the same k-points, another state, with opposed spins and no net moment, has a gap that is 0.08 eV wider."]}, "run_times": {"this_property": ["Our DFT code, r²SCAN single point with Bader charges (24 atoms, 288 k-points, spin-polarised): 91 s on 16 vCPUs (Intel Xeon)."]}}